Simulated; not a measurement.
{"formula": "RhSn2", "space_group": "Cmce", "property": "surface energy and work function", "of": {"face": "(1 1 0)", "termination": "Sn, with Rh at 0.26 Å beneath it as cut"}, "method": {"name": "r²SCAN on a slab", "program": "dft", "known_error": "In our r²SCAN tests, work functions were 0.2 eV too low on average and up to 0.7 (37 faces of 16 crystals), and five elements' mean surface energies within 21% of measurement; compounds' are untested."}, "notes": ["The surface stress is rough: in our test on one face of a metal, it went from 0.8 to 1.9 N/m with the mesh and the thickness.", "The cut breaks 18.3 Rh–Sn (2.75 to 2.77 Å) and 18.3 Sn–Sn (3.16 to 3.35 Å) bonds per nm², for the two new faces together.", "The slab is bare and stoichiometric. A learned potential (PET-OMat) chose its cut and starting positions, from which r²SCAN relaxed it. A reconstruction may have been missed, and no other thickness was tried.", "The values leave out spin–orbit coupling."], "values": {"surface_energy_J_per_m2": 1.05, "work_function_eV": 4.46, "tensile_surface_stress_averaged_over_directions_N_per_m": 0.9, "outer_atoms_move_out_from_slab_middle_A": {"Sn": -0.01}}, "structure": {"cell": {"a": 12.292, "b": 6.325, "c": 6.328}, "sites": [["Rh", "8d", 0.118, 0, 0], ["Sn", "8e", 0.25, 0.247, 0.25], ["Sn", "8f", 0, 0.1636, 0.6634]], "relaxed_in": "r²SCAN", "starting_structure": "a calculated one from the Materials Project", "slab": {"atoms": 24, "thickness_A": 11.2, "surface_cell": {"a": 6.33, "b": 6.91, "gamma": 90.0}}}, "ground_state": {"method": "r²SCAN", "program": "dft", "energy_above_hull_meV_per_atom": 0, "magnetic_order": "none"}, "run_times": {"this_property": ["The learned potential PET-OMat, first guess at the structure, which DFT may not use (12 atoms): 11 s on 4 vCPUs (AMD EPYC).", "The learned potential PET-OMat, screening and relaxations of candidate slabs, 4 runs (at most 112 atoms): from 35 s (1 face) to 3.0 min (14 faces) on 16 vCPUs (Intel Xeon), summing to 5.5 min.", "r²SCAN relaxation in a fixed cell, 4 runs (cell with vacuum): from 2.7 min (24 atoms, 36 k-points, 6 steps) to 18 min (48 atoms, 18 k-points, 8 steps) on 16 vCPUs, summing to 33 min.", "r²SCAN single point, 8 runs: from 14 s (12 atoms, 891 k-points) to 5.4 min (48 atoms, 45 k-points, cell with vacuum) on 16 vCPUs, summing to 15 min.", "Together these used 14 vCPU-hours.", "These runs were for 4 cuts of its faces together."]}}